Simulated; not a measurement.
{"formula": "Sr2GeSe2S2", "space_group": "P2_1/m", "property": "band gap under pressure", "method": {"name": "r²SCAN+rVV10, from cells of slightly less and more volume with the shape and atoms relaxed, at 0 K", "program": "dft", "known_error": "In our tests of r²SCAN on nine mostly stiff crystals without moments, the gap's dE/d ln V was on average 1.0 eV from the measured one and its dE/dP 7 meV per GPa, though a soft crystal's error per GPa can be many times that."}, "notes": ["The remaining notes are on the crystal's structure and ground state.", "The gap in r²SCAN+rVV10 is typically 20 to 30% too narrow, by our tests."], "caution": "Some of these results are doubtful; see the notes after them.", "structure": {"cell": {"a": 6.89, "b": 6.706, "c": 8.326, "beta": 107.73}, "sites": [["Sr", "2e", 0.2238, 0.25, 0.0563], ["Sr", "2e", 0.238, 0.25, 0.558], ["Ge", "2e", 0.7744, 0.25, 0.196], ["Se", "2e", 0.5908, 0.25, 0.3908], ["Se", "2e", 0.5983, 0.25, 0.9079], ["S", "4f", 0.0096, 0.0029, 0.7471]], "relaxed_in": "r²SCAN+rVV10", "starting_structure": "a guess, made by putting other elements into another crystal's structure, and relaxing or resizing it with learned potentials"}, "values": {"gap_slope_with_pressure_meV_per_GPa": -44.1, "gap_slope_with_log_volume_eV": 1.72, "least_direct_gap_slope_with_log_volume_eV": 0.23, "hydrostatic_bulk_modulus_GPa": 38.9}, "ground_state": {"method": "r²SCAN+rVV10", "program": "dft", "energy_above_hull_meV_per_atom": 0, "band_gap_eV": 2.01, "magnetic_order": "none"}, "notes_on_the_results": {"notes": ["With 2% less and more volume (steps of 0.02 in ln V), and the shape and atoms relaxed, the pressure changes by +0.82 and −0.74 GPa, which is a bulk modulus of 38.9 GPa. Each 1% of volume changes a by 0.31%, b by 0.37% and c by 0.32%, and the angles too.", "The r²SCAN+rVV10 gap changes by −38 meV when squeezed and by +30 meV when stretched, so dE/d ln V is 1.72 eV and dE/dP is −44.1 meV per GPa.", "The least direct gap changes by −7 meV when squeezed and by +3 meV when stretched, so its dE/d ln V is 0.23 eV and its dE/dP is −6.0 meV per GPa. The two sides differ, so that slope is rough.", "A slope of under 1 eV in the volume is within the method's error, so even its sign is unsure."]}, "run_times": {"this_property": ["r²SCAN+rVV10 relaxation in a fixed cell, 7 runs (14 atoms, 96 k-points): from 14 s (3 steps) to 33 s (6 steps) on 16 vCPUs (AMD EPYC), summing to 2.7 min.", "r²SCAN+rVV10 single point with band energies, 3 runs (14 atoms, 24 k-points, bands at 49 k-points): 10 to 12 s each on 16 vCPUs (AMD EPYC), summing to 32 s.", "Together these used 52 vCPU-minutes."]}}